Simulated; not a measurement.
{"formula": "FeIr", "space_group": "Pm-3m", "property": "orbital make-up of the electronic states", "method": {"name": "r²SCAN, with Löwdin's projections of the states", "program": "our DFT code", "known_error": "In our tests on 61 crystals, our DFT code and VASP agreed within 0.05 eV on a centre and 1 point on a share nine times in ten, but another choice of orbitals often changes a share by 10 to 60% of itself, and typically moves a centre by 0.1 eV, or by 0.3 for an early metal's d and 0.7 for a metal's p."}, "notes": ["Our DFT code projects the states on free atoms' orbitals, made orthogonal by Löwdin's method, and our own script averages over energy, so counts and shares are approximate.", "A shell's centre is the mean energy of the middle 80% of its filled states, over all its element's atoms, and its marks are the means around their 10% and 90% points. Its count includes its share of the bonds, so a formally empty shell has one too.", "Energies are from the Fermi level, and states are counted down to −12 eV. A shell may have gaps between its marks, so its centre is a mean and needn't be a level. Weight in a distant band can pull a mark far out, and the centre too.", "Densities of states are of both spins, and are converged to about 5%, except beside narrow peaks and in dips. Those at the Fermi level are averaged over about 0.1 eV, so beside a steep edge they take in its tail.", "The rest of the states lies in shells that aren't named, such as most elements' outer s, or in no orbital, as between the atoms. Most metals' empty p shells aren't projected on, so their neighbours' counts and shares take in part of that weight.", "These states are calculated without spin–orbit coupling, which would split Ir 5d.", "The remaining notes are on the crystal's structure and ground state.", "r²SCAN can give a metal moments that are too large, or that the real one lacks, and can choose the wrong order."], "structure": {"cell": {"a": 2.99}, "sites": [["Fe", "1a", 0, 0, 0], ["Ir", "1b", 0.5, 0.5, 0.5]], "relaxed_in": "r²SCAN", "starting_structure": "a calculated one from the Open Quantum Materials Database"}, "values": {"filled_shells": {"Fe 3d": {"electrons_per_atom": 6.4, "centre_eV": -4.26, "lower_mark_eV": -6.3, "upper_mark_eV": -1.7}, "Ir 5d": {"electrons_per_atom": 8.1, "centre_eV": -3.84, "lower_mark_eV": -6.4, "upper_mark_eV": -1.4}}, "states_at_the_fermi_level_per_eV_per_atom": 0.24, "mean_states_per_eV_per_atom_in_ranges_from_the_fermi_level": {"−1.5 to 0 eV": 0.54, "−0.3 to 0 eV": 0.12, "0 to 0.3 eV": 0.97, "0 to 1.5 eV": 1.49}, "shares_at_the_fermi_level_percent": {"Fe 3d": 52, "Ir 5d": 44, "the rest": 4}, "states_at_the_fermi_level_per_eV_per_atom_of_its_element": {"Fe 3d": 0.25, "Ir 5d": 0.21}}, "ground_state": {"method": "r²SCAN", "program": "our DFT code", "energy_above_hull_meV_per_atom": 0, "magnetic_order": "antiferromagnetic"}, "notes_on_the_results": {"notes": ["Within 1.5 eV of the Fermi level the density of states, per eV and atom and averaged over about 0.1 eV, is highest (2.76) at +1.15 eV. It stays above half of that from +0.58 to +1.33 eV. Within 1.5 eV of the Fermi level it is lowest (0.10) at −0.20 eV.", "The remaining notes are on the crystal's structure and ground state.", "The crystal's relaxation began in space group Pmma with 4 atoms in the primitive cell, and ended within 0.03 Å of the higher symmetry of space group Pm-3m."]}, "run_times": {"this_property": ["Our DFT code, r²SCAN single point with density of states (8 atoms, 486 k-points, 2,816-point k-mesh for the density of states, spin-polarised): 51 s on 16 vCPUs (AMD EPYC)."]}}